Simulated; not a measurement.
{"material": "amorphous SiO₂/largely crystalline HfO₂ with an oxide layer of 75% Ge and 25% Pr", "family": "dipole layers between amorphous silica and largely crystalline hafnia", "design": {"dopant": "Ge", "codopant": "Pr", "share": 25}, "added_cations_1e14_per_cm2": {"Ge": 5.44, "Pr": 1.81}, "method": "Learned potentials made this structure. NEP89 quenched the two films, and PET-MAD relaxed them, and then, with every mass set to 25 u, melted the middle of the stack at 5000 K, held it at 3200 K for 4.5 ps, cooled it to 1400 K in 9 ps and then to 100 K, and relaxed it. r²SCAN in our DFT code at 500 eV (PAW, Γ point, dipole correction) then relaxed it for up to 12 steps, towards 0.12 eV/Å. Atoms tagged 0 stayed where the potentials put them, and those tagged 2 moved as one body. The undoped stacks' and crystalline oxides' values were calculated beforehand in our DFT code, with the same PAW files. A threshold shift is the vacuum step of a blank, which is the same stack with a layer of HfO₂, less this stack's. The learned potential is poor for open 4f shells, so it melted La in place of Pr, and only the DFT relaxation tells the two apart. There Pr is trivalent, with its 4f electrons held in the core, so their levels are left out of the gap.", "check_against_measurements": "This method missed its check: for six elements, differences between mean shifts were 0.32 V off, where 0.25 was allowed and predicting no change gives 0.44. That supports a large change's direction, and not its size. The other quantities are unchecked. No measured shift was compared for Ge. No measured shift was compared for Pr.", "limits": "There is no silicon channel, gate metal or fixed charge, and the layer was put at the interface by hand. The potentials have no explicit long-range electrostatics. PET-MAD's energies favour large dipoles more than r²SCAN's do, so it probably exaggerates differences between layers. The slab's free faces can set its gap. The melt's height is fixed by an assumed volume for each oxide, which the added thickness mostly repeats.", "note": "This is one small glass. Its step scatters from glass to glass by 0.6 to 1.2 V, depending on the layer, so only the mean of many is a prediction. A state's shares are as our DFT code divides it among the atoms, and another division would give other shares.", "caution": "Some of these results are doubtful; see the notes after them.", "zero_of_the_shifts": "The blank only adds HfO₂ to HfO₂, which should shift nothing, yet its vacuum step lies 0.26 ± 0.05 V from that of the stack with no layer, for an unknown cause. So the zero of these shifts is unsure by about that much, and those from the blank were mostly more negative than the measured ones. This layer's mean shift is negative from the blank and positive from the stack with no layer, so the calculation doesn't show which way it moves a threshold.", "threshold_shift_of_all_cells_V": {"mean": -0.194, "standard_error": 0.071, "cells": 126, "mean_from_the_stack_with_no_layer": 0.079}, "r2SCAN": {"vacuum_step_hafnia_less_silica_eV": -1.133, "slab_gap_eV": 3.877, "highest_filled_state_shares": {"O": 0.95, "Si": 0.0, "Hf": 0.05, "Ge": 0.0, "Pr": 0.0}, "lowest_empty_state_shares": {"O": 0.6, "Si": 0.03, "Hf": 0.05, "Ge": 0.29, "Pr": 0.03}, "threshold_shift_V": 0.183, "largest_force_left_eV_per_angstrom": 0.092, "dopants": {"Ge": {"effective_coordination_number": 4.1, "oxygen_bond_angstrom": 1.766, "share_of_its_oxygens_on_Si": 0.32, "share_of_its_oxygens_on_Hf": 0.37}, "Pr": {"effective_coordination_number": 4.99, "oxygen_bond_angstrom": 2.392, "share_of_its_oxygens_on_Si": 0.73, "share_of_its_oxygens_on_Hf": 0.27}}, "Si_O_Si_bridges": 42, "oxygens_on_one_Si": 12, "O_O_bonds": 0}, "structure_from_the_learned_potentials": {"cell_angstrom": [10.5, 10.5, 29.0], "elements": "O O O O Si O O Si O O O Si O O Si O O Si O O O O O O O O O O Si O Si O Si O O Si O Si O O O O Si O Si O O Si O O Si Si Si O O Si O O O O O Si Si O Si Si O Si Si Si O O O O O O O O O O Hf Hf Hf Hf Hf O Hf O O Hf Hf O O O O O O O O Hf O O O Hf Hf O Hf O O Hf Hf O Hf O O Hf O O O O O O Hf O O Hf Hf Hf O O Hf Hf Hf O Hf O O O O O O O O O Ge O Ge O O O Pr Ge O Ge O O O Ge O O O O O O Ge Pr O", "tags": "01000010101100001000110010110110011101110110101010101000111111100011011021212121222121112212122222112212122111122221211112211211211122221111122111111111111111111111111", "positions_angstrom": [[1.927, 1.31, 7.585], [7.642, 9.881, 12.815], [3.949, 4.829, 5.814], [0.362, 1.265, 5.464], [1.901, 1.433, 5.952], [4.692, 8.739, 5.33], [6.232, 9.206, 14.962], [2.369, 4.428, 5.944], [0.434, 3.508, 11.946], [0.579, 6.617, 7.387], [10.184, 6.959, 12.685], [2.535, 1.544, 16.563], [9.398, 4.539, 7.165], [5.057, 4.369, 8.014], [8.849, 8.543, 6.009], [2.846, 0.21, 5.437], [0.952, 9.073, 11.941], [0.757, 1.27, 8.701], [10.086, 7.746, 5.288], [2.122, 8.178, 5.808], [1.407, 0.992, 12.253], [6.681, 7.077, 11.369], [7.41, 8.107, 5.376], [7.438, 3.297, 8.39], [5.165, 0.143, 9.241], [5.612, 6.641, 6.623], [4.864, 8.183, 9.784], [1.771, 6.81, 11.023], [5.364, 5.053, 6.583], [8.42, 5.181, 11.676], [1.183, 2.439, 12.946], [6.166, 9.104, 7.448], [8.04, 3.655, 6.913], [2.487, 4.38, 10.739], [0.154, 4.97, 9.524], [8.76, 8.031, 9.205], [9.86, 1.13, 7.897], [0.588, 10.486, 11.273], [4.588, 0.812, 11.776], [0.847, 2.549, 9.622], [2.357, 2.89, 5.39], [7.977, 9.192, 10.076], [5.133, 7.509, 11.241], [6.804, 4.389, 6.102], [0.976, 3.899, 10.443], [1.598, 4.3, 7.399], [5.203, 2.566, 9.862], [5.981, 8.136, 6.14], [7.057, 1.017, 10.832], [1.528, 5.65, 5.189], [5.469, 1.108, 10.48], [9.491, 1.085, 6.309], [6.025, 3.693, 9.106], [8.904, 10.156, 5.858], [3.611, 9.394, 7.636], [0.962, 7.053, 5.87], [2.62, 2.774, 13.553], [10.145, 7.88, 10.038], [8.067, 6.558, 9.306], [1.034, 0.033, 9.72], [4.26, 6.176, 11.315], [8.035, 10.333, 11.289], [2.773, 5.705, 11.659], [8.875, 8.168, 7.583], [4.966, 9.235, 8.526], [0.256, 5.11, 7.903], [2.5, 5.582, 13.225], [7.421, 5.865, 10.61], [3.306, 9.262, 6.036], [0.459, 7.621, 11.413], [6.358, 4.77, 10.23], [8.444, 2.309, 6.089], [2.588, 6.65, 23.749], [2.644, 0.164, 20.255], [2.584, 1.401, 23.752], [6.166, 8.209, 19.998], [6.086, 9.09, 23.808], [9.635, 0.24, 20.282], [4.333, 1.44, 21.798], [4.918, 6.352, 17.933], [9.587, 5.279, 22.278], [4.337, 2.694, 23.382], [0.838, 7.942, 23.379], [9.347, 4.202, 18.343], [7.835, 7.943, 23.379], [7.63, 6.93, 13.951], [0.709, 6.754, 19.619], [5.456, 1.013, 17.774], [7.836, 1.443, 21.797], [0.837, 2.692, 23.38], [0.894, 1.122, 19.635], [2.587, 9.091, 23.811], [8.756, 9.97, 15.629], [0.838, 4.164, 21.991], [0.832, 1.442, 21.796], [2.587, 3.842, 23.809], [9.585, 6.647, 23.75], [7.834, 6.693, 21.795], [3.167, 8.047, 16.099], [2.185, 9.194, 17.465], [6.085, 6.65, 23.749], [9.587, 3.838, 23.803], [2.293, 7.94, 19.192], [2.589, 0.029, 22.283], [9.393, 9.252, 17.39], [6.086, 1.401, 23.752], [6.086, 5.279, 22.279], [0.48, 10.422, 18.066], [9.475, 5.478, 20.138], [7.851, 6.98, 19.606], [4.12, 1.455, 19.56], [7.836, 9.416, 21.992], [6.086, 0.03, 22.282], [9.587, 9.087, 23.803], [6.087, 3.841, 23.806], [8.115, 1.469, 19.717], [4.334, 6.691, 21.793], [8.02, 0.255, 18.186], [7.602, 8.254, 17.885], [4.472, 3.38, 18.774], [6.053, 5.614, 20.106], [4.336, 4.164, 21.992], [4.336, 7.941, 23.38], [4.338, 8.991, 18.388], [2.278, 2.682, 19.723], [7.837, 2.694, 23.38], [6.243, 9.63, 18.48], [6.123, 4.541, 18.316], [4.336, 9.414, 21.993], [2.713, 5.576, 20.013], [2.553, 4.201, 18.482], [4.321, 7.3, 19.682], [9.588, 0.029, 22.28], [0.84, 9.415, 21.993], [2.587, 5.279, 22.279], [7.836, 4.166, 21.991], [6.066, 0.493, 20.111], [9.297, 3.361, 16.53], [2.887, 0.829, 17.989], [9.649, 7.971, 19.389], [9.919, 2.557, 19.328], [9.587, 1.397, 23.752], [0.836, 6.69, 21.795], [0.699, 5.19, 18.235], [5.556, 2.003, 16.327], [6.016, 1.082, 14.906], [6.07, 7.736, 14.076], [9.412, 4.731, 14.275], [1.724, 2.898, 16.935], [3.873, 2.122, 15.791], [3.802, 0.494, 13.756], [4.112, 6.639, 16.34], [0.307, 2.508, 14.335], [7.537, 0.058, 14.503], [7.872, 5.619, 18.055], [4.992, 8.296, 12.695], [3.124, 5.191, 16.6], [9.172, 2.996, 14.843], [8.236, 1.784, 14.09], [7.486, 3.256, 19.048], [9.546, 0.404, 11.349], [5.223, 6.488, 15.01], [2.143, 0.214, 15.727], [0.525, 8.131, 17.019], [8.83, 5.964, 13.17], [1.595, 4.627, 14.956], [6.198, 3.581, 16.514]]}, "structure_after_r2SCAN": {"cell_angstrom": [10.5, 10.5, 29.0], "elements": "O O O O Si O O Si O O O Si O O Si O O Si O O O O O O O O O O Si O Si O Si O O Si O Si O O O O Si O Si O O Si O O Si Si Si O O Si O O O O O Si Si O Si Si O Si Si Si O O O O O O O O O O Hf Hf Hf Hf Hf O Hf O O Hf Hf O O O O O O O O Hf O O O Hf Hf O Hf O O Hf Hf O Hf O O Hf O O O O O O Hf O O Hf Hf Hf O O Hf Hf Hf O Hf O O O O O O O O O Ge O Ge O O O Pr Ge O Ge O O O Ge O O O O O O Ge Pr O", "tags": "01000010101100001000110010110110011101110110101010101000111111100011011021212121222121112212122222112212122111122221211112211211211122221111122111111111111111111111111", "positions_angstrom": [[1.927, 1.31, 7.585], [7.65, 9.956, 12.75], [3.949, 4.829, 5.814], [0.362, 1.265, 5.464], [1.901, 1.433, 5.952], [4.692, 8.739, 5.33], [6.293, 9.371, 14.918], [2.369, 4.428, 5.944], [0.34, 3.555, 11.899], [0.579, 6.617, 7.387], [10.263, 6.931, 12.666], [2.504, 1.903, 16.32], [9.398, 4.539, 7.165], [5.057, 4.369, 8.014], [8.849, 8.543, 6.009], [2.846, 0.21, 5.437], [0.832, 9.123, 11.944], [0.757, 1.27, 8.701], [10.086, 7.746, 5.288], [2.122, 8.178, 5.808], [1.323, 1.034, 12.259], [6.677, 7.084, 11.362], [7.41, 8.107, 5.376], [7.438, 3.297, 8.39], [5.188, 0.162, 9.172], [5.612, 6.641, 6.623], [4.872, 8.193, 9.761], [1.802, 6.938, 10.929], [5.364, 5.053, 6.583], [8.441, 5.245, 11.627], [1.071, 2.492, 12.907], [6.166, 9.104, 7.448], [8.04, 3.655, 6.913], [2.438, 4.455, 10.737], [0.123, 4.99, 9.514], [8.707, 8.044, 9.192], [9.86, 1.13, 7.897], [0.53, 10.531, 11.257], [4.471, 0.8, 11.647], [0.864, 2.566, 9.607], [2.357, 2.89, 5.39], [7.937, 9.232, 10.038], [5.141, 7.555, 11.224], [6.804, 4.389, 6.102], [0.951, 3.924, 10.424], [1.598, 4.3, 7.399], [5.136, 2.584, 9.811], [5.981, 8.136, 6.14], [6.994, 1.076, 10.798], [1.528, 5.65, 5.189], [5.409, 1.129, 10.42], [9.491, 1.085, 6.309], [6.02, 3.69, 9.101], [8.904, 10.156, 5.858], [3.611, 9.394, 7.636], [0.962, 7.053, 5.87], [2.508, 2.908, 13.448], [10.072, 7.86, 10.044], [7.983, 6.582, 9.261], [1.04, 0.042, 9.723], [4.272, 6.222, 11.275], [7.998, 10.405, 11.215], [2.764, 5.808, 11.598], [8.875, 8.168, 7.583], [4.966, 9.235, 8.526], [0.256, 5.11, 7.903], [2.509, 5.778, 13.161], [7.391, 5.872, 10.578], [3.306, 9.262, 6.036], [0.455, 7.658, 11.379], [6.353, 4.739, 10.253], [8.444, 2.309, 6.089], [2.529, 7.122, 23.462], [2.586, 0.63, 19.972], [2.525, 1.873, 23.465], [6.083, 8.64, 19.739], [6.027, 9.562, 23.521], [9.572, 0.682, 19.987], [4.274, 1.912, 21.511], [4.765, 6.712, 17.668], [9.528, 5.751, 21.991], [4.277, 3.165, 23.095], [0.778, 8.414, 23.093], [9.275, 4.621, 18.129], [7.776, 8.415, 23.092], [7.673, 7.097, 13.893], [0.621, 7.292, 19.152], [5.454, 1.442, 17.564], [7.776, 1.915, 21.51], [0.778, 3.164, 23.094], [0.828, 1.587, 19.384], [2.528, 9.563, 23.524], [8.817, 10.21, 15.482], [0.779, 4.636, 21.705], [0.773, 1.914, 21.509], [2.528, 4.314, 23.522], [9.526, 7.119, 23.463], [7.774, 7.164, 21.508], [3.045, 8.434, 15.87], [2.249, 9.607, 17.354], [6.026, 7.121, 23.463], [9.528, 4.31, 23.516], [2.314, 8.445, 19.131], [2.53, 0.501, 21.996], [9.36, 9.64, 17.326], [6.027, 1.872, 23.465], [6.027, 5.751, 21.992], [0.505, 10.821, 17.82], [9.424, 5.953, 19.826], [7.754, 7.383, 19.349], [4.086, 1.923, 19.301], [7.777, 9.888, 21.705], [6.027, 0.501, 21.995], [9.528, 9.559, 23.516], [6.028, 4.313, 23.52], [8.031, 1.905, 19.447], [4.275, 7.162, 21.506], [7.981, 0.635, 17.934], [7.542, 8.638, 17.648], [4.414, 3.81, 18.464], [5.988, 6.04, 19.805], [4.277, 4.636, 21.706], [4.277, 8.413, 23.093], [4.291, 9.379, 18.055], [2.229, 3.12, 19.448], [7.778, 3.165, 23.094], [6.185, 10.026, 18.217], [6.064, 4.96, 17.985], [4.277, 9.886, 21.706], [2.643, 6.018, 19.699], [2.489, 4.642, 18.22], [4.261, 7.692, 19.434], [9.529, 0.501, 21.993], [0.781, 9.887, 21.706], [2.528, 5.75, 21.993], [7.777, 4.637, 21.704], [6.017, 0.911, 19.852], [9.184, 3.515, 16.446], [2.92, 1.22, 17.73], [9.488, 8.476, 19.279], [9.832, 3.008, 19.146], [9.528, 1.869, 23.466], [0.776, 7.162, 21.508], [0.616, 5.559, 17.914], [5.538, 2.349, 16.072], [5.941, 1.238, 14.765], [6.124, 7.931, 13.983], [9.365, 4.848, 14.228], [1.679, 3.238, 16.693], [3.853, 2.463, 15.551], [3.743, 0.754, 13.691], [3.961, 6.994, 16.073], [0.214, 2.595, 14.293], [7.517, 0.22, 14.398], [7.806, 6.026, 17.754], [5.034, 8.424, 12.616], [2.951, 5.576, 16.312], [9.087, 3.117, 14.777], [8.14, 1.954, 13.963], [7.383, 3.691, 18.814], [9.499, 0.502, 11.238], [5.198, 6.736, 14.886], [2.101, 0.551, 15.528], [0.542, 8.337, 17.264], [8.809, 6.069, 13.103], [1.424, 4.794, 14.764], [6.194, 3.924, 16.214]]}, "notes_on_the_results": {"known_limit": "Where our DFT code holds a lanthanide's 4f shell in the core, it uses pslibrary's PAW files with an added f projector. That projector was set by agreement with VASP, so a repeat in VASP isn't wholly independent. "}, "run_times": ["melt and quench of 2 cells with the learned potential PET-MAD, 64 runs (167 atoms): 2,354 to 7,652 s each on 4 vCPUs (AMD EPYC, Intel Xeon).", "r²SCAN relaxation in our DFT code, 128 runs (167 atoms): 115 to 1,089 s each on 16 vCPUs (AMD EPYC, Intel Xeon).", "HSE06 single point in our DFT code, 4 runs (167 atoms): 449 to 905 s each on 16 vCPUs (AMD EPYC, Intel Xeon)."]}